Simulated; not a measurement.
{"formula": "Tl2Hg2PaI6", "space_group": "C2/m", "property": "Bader charges", "method": {"name": "r²SCAN+rVV10, with Bader's analysis of the density", "program": "our DFT code", "known_error": "In our tests on over 100 crystals, our DFT code's and VASP's mean charges of an element differed by 0.01 e in the median, and by about 0.3 e at most, in perchlorates, where our DFT code's match a calculation with all the electrons."}, "notes": ["A Bader charge is not an oxidation state: in a salt it's usually smaller, and in an alloy it also counts how the atoms share the space.", "Our own script averages the atoms' charges, and gives any maximum of the density on a bond between two like atoms of a non-metal or metalloid to those atoms.", "The values leave out spin–orbit coupling.", "The remaining notes are on the crystal's structure and ground state.", "Few compounds of Pa have been made, so a missing competing phase is likelier than usual.", "A partly filled 5f shell has several states in r²SCAN, and a calculation can end in one that is up to 0.1 eV per atom above the lowest, with another gap and another ranking of the magnetic orders.", "r²SCAN puts the filled 5f levels of protactinium too high and the empty ones too low, so the real gap may be much wider than r²SCAN's, as it was by 1.5 to 2 eV in our tests of three dioxides.", "With spin–orbit coupling a gap in r²SCAN+rVV10 is usually too narrow, so it needn't be nearer the real one than the gap without.", "r²SCAN+rVV10 can choose the wrong magnetic order, or give one to a crystal that really has none."], "caution": "The crystal's structure or ground state is in some doubt; see the notes after the results.", "structure": {"cell": {"a": 7.621, "b": 16.087, "c": 8.854, "beta": 119.65}, "sites": [["Tl", "4g", 0, 0.321, 0], ["Hg", "4h", 0, 0.1777, 0.5], ["Pa", "2a", 0, 0, 0], ["I", "4i", 0.2183, 0, 0.7914], ["I", "8j", 0.2728, 0.1349, 0.2407]], "relaxed_in": "r²SCAN+rVV10", "starting_structure": "a calculated one from the Alexandria database"}, "values": {"mean_charges_e": {"Tl": 0.62, "Hg": -0.02, "Pa": 2.07, "I": -0.54}, "mean_basin_volumes_Å3": {"Tl": 34.2, "Hg": 42.5, "Pa": 22.5, "I": 48.0}}, "ground_state": {"method": "r²SCAN+rVV10", "program": "our DFT code", "energy_above_hull_meV_per_atom": 103, "magnetic_order": "antiferromagnetic", "kind_of_order_is_decided_in_this_method": false}, "notes_on_the_results": {"notes": ["The remaining notes are on the crystal's structure and ground state.", "The crystal's relaxation moved far from the starting structure.", "The crystal's strongest bonds, judged by their lengths, formed layers before its relaxation, and now form a three-dimensional network.", "The ground state's moments on protactinium are the spins alone, without the orbital moments that spin–orbit coupling brings. The real moments on protactinium, and their order, may be quite different, or they may vanish.", "The magnetic order is undecided, since the lowest states are too close to rank with confidence. The spins lie 7.6 Å or more apart and hardly couple, so they would be paramagnetic at all but the lowest temperatures.", "The ground state's band edges weren't searched for again with spin–orbit coupling, so its gap with that may be too wide."]}, "run_times": {"this_property": ["Our DFT code, r²SCAN+rVV10 single point with Bader charges (22 atoms, 48 k-points, spin-polarised): 4.1 min on 16 vCPUs (Intel Xeon)."]}}